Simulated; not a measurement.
{"formula": "Sr2Ag12Zn5", "space_group": "R-3m", "property": "relaxed structure and formation energy", "method": {"name": "r²SCAN", "program": "dft", "known_error": "On alloys and other crystals with few anions or none in our tests, it missed measured formation enthalpies by 0.05 eV per atom and volumes by 1.5% on average. Its competing phases and elements may have used any of our builds. Put on one zero, their energies agreed within 0.13 meV per atom in nine of ten, but about one magnetic run in fifty ended in another state."}, "notes": ["A learned potential took the relaxation's first steps, and DFT finished it. No distortion of lower symmetry was looked for, except any that an order of spins or orbitals brings, so the crystal may be unstable against one.", "The hull is built from a list of measured and predicted phases of these elements, in the same method. Most of those were relaxed by a learned potential and then loosely by DFT, which in a few left the potential's cell as it was.", "In our tests the cohesive energies of 22 transition metals missed by 0.4 eV per atom on average, and a compound carries its elements' errors in proportion.", "The states at the Fermi level are averaged over about 0.1 eV.", "A label such as Ag1 counts that element's sites, in the structure's order.", "The formation energy is relative to fcc Sr (ferromagnetic in r²SCAN, unlike the real metal; the moments lower that metal by about 8 meV per Sr atom), fcc Ag and hcp Zn.", "Our list of phases has no other structure of this formula, so none was compared."], "values": {"formation_energy_eV_per_atom": -0.133, "energy_above_hull_meV_per_atom": 24, "cohesive_energy_eV_per_atom": 2.52, "band_gap_eV": 0.0, "states_at_fermi_level_per_eV_per_atom": 0.34, "unenhanced_sommerfeld_coefficient_mJ_per_K2_per_mol_of_atoms": 0.81, "density_g_per_cm3": 8.26, "volume_Å3_per_atom": 19.0, "magnetic_order": "none", "dimensions_of_bonding": 3, "is_polar": false, "nearest_neighbours_Å": {"Zn–Zn": 2.64, "Ag–Zn": 2.68, "Sr–Ag": 3.35}, "neighbours": {"Sr": "15 Ag at 3.35 to 3.69 Å, 4 Zn (1 at 3.51 and 3 at 3.71 Å) and 1 Sr at 4.26 Å", "Ag1": "4 Zn (2 at 2.73 and 2 at 3.11 Å), 6 Ag (2 at 2.82, 2 at 2.87 and 2 at 2.88 Å) and 2 Sr at 3.35 Å", "Ag2": "3 Zn (2 at 2.68 and 1 at 2.87 Å), 6 Ag (2 at 2.87, 2 at 2.88 and 2 at 2.89 Å) and 3 Sr (1 at 3.46, 1 at 3.49 and 1 at 3.69 Å) [distorted icosahedron]", "Zn1": "4 Zn (1 at 2.64 and 3 at 2.91 Å), 9 Ag (3 at 2.87 and 6 at 3.11 Å) and 1 Sr at 3.51 Å", "Zn2": "8 Ag (4 at 2.68 and 4 at 2.73 Å), 2 Zn at 2.91 Å and 2 Sr at 3.71 Å [icosahedron]"}, "lowest_mixture_of_other_formulas": [{"formula": "SrAg8Zn4", "space_group": "I4/mmm", "share_of_atoms": 0.593, "formation_energy_eV_per_atom": -0.135, "structure_is_from": "OQMD"}, {"formula": "SrAg5", "space_group": "P6/mmm", "share_of_atoms": 0.32, "formation_energy_eV_per_atom": -0.181, "structure_is_from": "the Materials Project"}, {"formula": "Sr4Zn51", "space_group": "R-3", "share_of_atoms": 0.087, "formation_energy_eV_per_atom": -0.219, "structure_is_from": "the Materials Project"}], "energy_above_that_mixture_meV_per_atom": 24}, "structure": {"cell": {"a": 9.477, "c": 13.924}, "sites": [["Sr", "6c", 0, 0, 0.3471], ["Ag", "18f", 0.2974, 0, 0], ["Ag", "18h", 0.1589, 0.8411, 0.1804], ["Zn", "6c", 0, 0, 0.0947], ["Zn", "9d", 0.5, 0, 0.5]], "relaxed_in": "r²SCAN", "before_relaxation": {"source": "a calculated one from the Alexandria database", "space_group": "R-3m", "cell": {"a": 9.597, "c": 14.064}, "sites": [["Sr", "6c", 0, 0, 0.3478], ["Ag", "18f", 0.2995, 0, 0], ["Ag", "18h", 0.1598, 0.8402, 0.1803], ["Zn", "6c", 0, 0, 0.0982], ["Zn", "9d", 0.5, 0, 0.5]]}}, "notes_on_the_results": {"notes": ["The relaxed crystal is itself among the listed phases, one from Alexandria.", "No lower state came from starting with parallel spins."]}, "run_times": {"relaxation_and_ground_state": ["The learned potential PET-MAD, first guess at the structure, which DFT may not use (19 atoms): 13 s on 4 vCPUs (AMD EPYC).", "r²SCAN single point, 5 runs (19 atoms): from 10 s (108 k-points, light settings) to 61 s (7×7×7 k-mesh) on 4 vCPUs, summing to 2.9 min.", "r²SCAN relaxation (19 atoms, 112 k-points, 4 steps): 28 s on 4 vCPUs (AMD EPYC 9R45).", "r²SCAN single point with band energies (19 atoms, 175 k-points, bands at 101 k-points): 34 s on 16 vCPUs (Intel Xeon).", "Together these used 24 vCPU-minutes."]}}